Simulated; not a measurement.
{"formula": "AgAlSi2O6", "space_group": "C2/c", "property": "elastic stiffness", "method": {"name": "r²SCAN, from the stresses under strains of about 1% with the atoms relaxed, at 0 K", "program": "dft", "known_error": "In our tests of r²SCAN on semiconductors and insulators without moments, the bulk modulus was typically 6% from the measured one (167 crystals), and the shear modulus 4%, mostly too high (57)."}, "notes": ["The constants are the independent ones, in Voigt's notation, with x along a and y in the plane of a and b.", "The first three moduli are a polycrystal's, as Hill's means of Reuss's and Voigt's bounds, and they give the sound speeds and the Debye temperature. The hydrostatic bulk modulus is a single crystal's, in the limit of zero pressure. The minimum conductivity is Cahill's estimate of what vibrations alone would carry in the same solid fully disordered, at high temperature, and isn't the crystal's.", "An elastically stable crystal can still have unstable vibrations.", "The remaining notes are on the crystal's structure and ground state.", "r²SCAN puts Cu's and Ag's filled d levels too high, so such a compound's gap is typically 0.8 to 1.5 eV too narrow, and can close."], "caution": "Some of these results are doubtful; see the notes after them.", "structure": {"cell": {"a": 9.943, "b": 10.891, "c": 5.254, "beta": 113.27}, "sites": [["Ag", "4e", 0, 0.093, 0.25], ["Al", "4e", 0, 0.7737, 0.25], ["Si", "8f", 0.2013, 0.4184, 0.1791], ["O", "8f", 0.0925, 0.3061, 0.0517], ["O", "8f", 0.1272, 0.125, 0.7018], ["O", "8f", 0.1775, 0.4773, 0.4426]], "relaxed_in": "r²SCAN", "starting_structure": "a calculated one from the Alexandria database"}, "values": {"bulk_modulus_GPa": 55.6, "shear_modulus_GPa": 21.2, "young_modulus_GPa": 56.3, "poisson_ratio": 0.33, "elastically_stable": true, "elastic_constants_GPa": {"C11": 70.2, "C12": 23.9, "C13": 36.5, "C22": 92.8, "C23": 82.5, "C33": 196, "C44": 10.4, "C55": 32.3, "C66": 37.6, "C15": 20.9, "C25": 17.2, "C35": 34.4, "C46": 15.3}, "density_g_per_cm3": 3.65, "hydrostatic_bulk_modulus_GPa": 39.5, "bulk_modulus_bounds_GPa": [39.5, 71.7], "shear_modulus_bounds_GPa": [11.8, 30.5], "universal_anisotropy_index": 8.7, "bulk_over_shear_modulus": 2.63, "young_moduli_along_x_y_z_GPa": [54.5, 56.9, 110], "linear_compressibilities_along_x_y_z_per_TPa": [15.4, 8.47, 1.49], "longitudinal_sound_speed_km_per_s": 4.79, "transverse_sound_speed_km_per_s": 2.41, "mean_sound_speed_km_per_s": 2.7, "debye_temperature_K": 341, "minimum_lattice_thermal_conductivity_W_per_m_K": 0.96}, "ground_state": {"method": "r²SCAN", "program": "dft", "energy_above_hull_meV_per_atom": 45, "magnetic_order": "none"}, "notes_on_the_results": {"notes": ["The crystal is so anisotropic that its polycrystal's moduli are only a rough guide."]}, "run_times": {"this_property": ["r²SCAN relaxation in a fixed cell for the elastic constants, 9 runs (20 atoms, 80 k-points): from 12 s (3 steps) to 34 s (6 steps) on 16 vCPUs, summing to 3.0 min."]}}